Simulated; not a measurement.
{"formula": "Zr3Cu4Si4", "space_group": "Immm", "property": "vacancy", "of": {"defect": "Si vacancy", "site": ["Si", "4i", 0, 0, 0.2155], "charge": 0}, "method": {"name": "r²SCAN supercell, relaxed in a fixed cell", "program": "dft", "known_error": "In 25 pure metals the vacancy's energy was 0.3 eV from the measured one on average and up to 1.1 eV off; no alloy or metallic compound was checked, and of magnetic compounds only two oxides, whose O vacancies were 0.3 and 0.9 eV too high."}, "notes": ["It is in a supercell of 55 atoms that repeats every 9.4 Å.", "In the compound the chemical potential of Si is at most its element's, and wherever it is lower, the vacancy costs less by as much.", "An element's sites are numbered in the order in which the structure lists them."], "structure": {"cell": {"a": 3.929, "b": 6.366, "c": 13.064}, "sites": [["Zr", "2a", 0, 0, 0], ["Zr", "4j", 0.5, 0, 0.3747], ["Cu", "8l", 0, 0.3082, 0.3305], ["Si", "4h", 0, 0.1907, 0.5], ["Si", "4i", 0, 0, 0.2155]], "relaxed_in": "r²SCAN", "starting_structure": "a calculated one from the Materials Project"}, "values": {"formation_energy_with_its_atom_put_in_its_element_eV": 2.31, "the_same_with_no_atom_moved_eV": 2.49, "element_as": "Si (space group Fd-3m)", "change_of_net_moment_muB": 0.0}, "ground_state": {"method": "r²SCAN", "program": "dft", "energy_above_hull_meV_per_atom": 0, "magnetic_order": "none"}, "notes_on_the_results": {"notes": ["Of the sites that DFT relaxed, the cheapest is Si2. The energy with no atom moved is rough, since it adds the gain by relaxing as found on the relaxation's coarser k-points.", "Relaxing moves the nearest atoms: 6 Cu by 0.10 Å inwards; 3 Zr by 0.01 Å inwards on average.", "The final run's finer k-points raised the vacancy's energy by 0.09 eV, which is included. A learned potential (PET-OMat) gave DFT its first guesses, and found no other low minimum by pushing the atoms around this vacancy. Also relaxed: Si1, 0.48 eV higher (its largest move is Si's 0.10 Å). That comparison is only on the relaxation's coarser k-points."]}, "run_times": {"this_property": ["The learned potential PET-OMat, relaxations of a supercell with a vacancy (54 atoms, 2 defect positions): 37 s on 16 vCPUs (AMD EPYC).", "r²SCAN relaxation in a fixed cell, 3 runs (18 k-points, 4 steps): from 33 s (54 atoms) to 41 s (55 atoms) on 16 vCPUs (AMD EPYC), summing to 1.9 min.", "r²SCAN single point, 8 runs: from 22 s (54 atoms, 18 k-points) to 2.5 min (54 atoms, 180 k-points) on 16 vCPUs (AMD EPYC), summing to 7.6 min.", "r²SCAN single point (11 atoms, 90 k-points): 12 s on 4 vCPUs (AMD EPYC).", "Together these used 2.7 vCPU-hours.", "Its runs, timed or not, include those on the perfect crystal, but not any shared ones behind its element's energy."]}}